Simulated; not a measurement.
{"formula": "Sr2CdUO6", "space_group": "P2_1/c", "property": "effective masses", "method": {"name": "r²SCAN without spin–orbit coupling or phonons, as the bare bands' conductivity masses, averaged over each edge's carriers at 300 K", "program": "The DFT code and BoltzTraP2 26.3.1"}, "notes": ["A carrier's mass is the harmonic mean over directions.", "The distance to the next band is the least at one k-point, among the states within 0.1 eV of the edge.", "A density-of-states mass gives the effective density of states at 300 K, and can lie under the conductivity mass where a band isn't parabolic.", "Values are capped at 50 mₑ. A heavier mass is only rough, and the interpolation's noise can make it far too light.", "In reality an actinide's 5f bands are much changed by spin–orbit coupling and by correlation, which are left out, so the figures for any edge that is made of them are only a rough guide.", "Coordinates of k are in the reciprocal axes of the conventional cell.", "The remaining notes are on the crystal's structure and ground state.", "Where empty 5f levels set the gap, that in r²SCAN can be far narrower than a hybrid functional's, and we haven't tested it against measurement.", "With spin–orbit coupling a gap in r²SCAN is usually too narrow, so it needn't be nearer the real one than the gap without."], "caution": "Some of these results are doubtful; see the notes after them.", "structure": {"cell": {"a": 5.902, "b": 6.06, "c": 10.219, "beta": 124.8}, "sites": [["Sr", "4e", 0.2344, 0.0493, 0.7476], ["Cd", "2a", 0, 0, 0], ["U", "2d", 0.5, 0, 0.5], ["O", "4e", 0.1677, 0.19, 0.4526], ["O", "4e", 0.2547, 0.7191, 0.4424], ["O", "4e", 0.3637, 0.0391, 0.2633]], "relaxed_in": "r²SCAN", "starting_structure": "a calculated one from the Materials Project"}, "values": {"electron_mass_mₑ": "over 50", "electron_masses_by_direction_mₑ": {"along [10−1]": "over 50", "along b": "over 50", "at 21° from the normal to the bc plane": "over 50"}, "electron_density_of_states_mass_mₑ": 38, "effective_density_of_conduction_states_at_300_K_per_cm3": 5.8e+21, "conduction_bottom_at": "zone-boundary point k = (0.5, 0, 0)", "distance_to_the_next_conduction_band_eV": 0.0, "hole_mass_mₑ": 1.7, "hole_masses_by_direction_mₑ": {"along b": 1.1, "at 7° from a": 1.8, "at 7° from the normal to the ab plane": 3.0}, "hole_density_of_states_mass_mₑ": 4.8, "effective_density_of_valence_states_at_300_K_per_cm3": 2.6e+20, "valence_top_at": "zone-boundary point k = (0, 0.5, 0.5)", "distance_to_the_next_valence_band_eV": 0.0}, "ground_state": {"method": "r²SCAN", "program": "dft", "energy_above_hull_meV_per_atom": 2, "magnetic_order": "none"}, "notes_on_the_results": {"notes": ["Electrons, whose edge lies at the zone-boundary point k = (0.5, 0, 0): 120 mₑ along [10−1], 360 along b and 410 at 21° from the normal to the bc plane, with a harmonic mean of 220. Their density-of-states mass, with all bands and valleys, is 37.6 mₑ. At the edge's own wavevector, the next band lies 0.03 eV higher. Among the states within 0.1 eV of the edge, that vertical distance falls to zero.", "Two bands meet at the valence top."], "on_the_method": {"known_error": "We have no test on bands as narrow as its electrons', whose masses depend strongly on the functional, and whose real carriers often hop as small polarons."}}, "run_times": {"this_property": ["r²SCAN single point with band energies, 6 runs (20 atoms, 36 k-points): from 15 s (bands at 63 k-points) to 36 s (bands at 320 k-points) on 16 vCPUs (AMD EPYC), summing to 2.6 min.", "BoltzTraP2, band interpolation and Boltzmann transport (20 atoms, 6 bands, 740 irreducible k-points): 26 s on 4 vCPUs (Intel Xeon).", "Together these used 44 vCPU-minutes."]}}